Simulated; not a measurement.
{"material": "amorphous Hf₅₁Al₂₉Ta₂₀ oxide", "nominal_atomic_percent": {"Al": 9.81, "Hf": 17.26, "O": 66.16, "Ta": 6.77}, "how_its_cells_were_made": "The learned potential PET-MAD-S 1.6 cooled 6 melts of about 98 atoms (starting temperature 4000 to 4500 K) at 88 to 98 K/ps, with its pressure corrected to DFT's, to 45% of their starting temperature, and then to 300 K in a few ps. VASP, in r²SCAN+rVV10 without spin, then relaxed each glass's atoms and volume at 0 K. Springs kept the hot anions from pairing. So fast a quench leaves more disorder than a real glass has, and the composition may really crystallise or unmix.", "cell": "Number 5 of 6. One cell's values scatter about the glass's.", "atoms_in_the_cell": {"Al": 9, "Hf": 17, "O": 65, "Ta": 7}, "structure": {"method": "A learned potential's quench, last relaxed in r²SCAN+rVV10 by our DFT code.", "cubic_cell_side_angstrom": 10.731, "positions_angstrom": {"Al": [[9.41, 3.12, 4.21], [6.31, 3.13, 10.42], [4.08, 3.78, 1.87], [4.29, 6.57, 3.07], [8.91, 8.31, 5.29], [6.52, 4.74, 8.23], [2.33, 2.38, 0.2], [5.81, 7.61, 9.77], [5.2, 1.58, 3.36]], "Hf": [[1.17, 10.63, 7.14], [10.39, 2.84, 1.19], [9.16, 2.56, 7.99], [3.44, 6.08, 8.82], [10.7, 0.27, 3.56], [8.0, 5.5, 5.72], [10.19, 0.32, 10.11], [10.68, 7.16, 7.98], [4.29, 0.33, 5.86], [4.43, 4.31, 5.48], [7.0, 4.18, 2.66], [8.56, 5.81, 0.03], [3.78, 9.7, 2.81], [7.01, 7.47, 2.43], [7.77, 0.78, 5.7], [1.54, 5.52, 1.1], [7.66, 0.47, 2.02]], "O": [[4.7, 9.15, 4.81], [5.88, 9.64, 9.93], [6.98, 7.18, 0.32], [1.65, 7.23, 9.2], [10.38, 4.87, 0.55], [3.87, 2.17, 1.02], [10.0, 4.63, 5.02], [3.69, 0.72, 3.88], [9.17, 2.26, 5.84], [3.41, 9.96, 0.74], [5.59, 3.26, 8.8], [9.44, 6.87, 9.41], [0.98, 1.34, 0.37], [0.1, 9.03, 7.54], [5.41, 0.12, 2.09], [6.05, 0.88, 4.78], [0.79, 5.98, 3.24], [5.06, 8.04, 2.32], [6.61, 1.43, 0.14], [9.5, 0.75, 1.33], [4.01, 7.72, 10.05], [7.52, 4.35, 9.94], [4.03, 6.25, 4.86], [2.96, 7.87, 3.42], [5.71, 10.51, 7.2], [5.48, 5.95, 9.04], [6.73, 2.14, 2.67], [5.89, 5.78, 3.2], [7.66, 3.93, 4.55], [3.63, 4.48, 7.45], [8.64, 0.5, 3.86], [2.8, 1.26, 7.06], [4.68, 3.34, 3.54], [2.77, 5.11, 10.39], [1.38, 7.57, 1.34], [0.31, 0.28, 5.41], [10.64, 1.12, 8.21], [9.47, 2.45, 10.03], [8.19, 9.61, 6.33], [8.91, 3.38, 2.43], [10.11, 8.71, 3.97], [4.33, 1.14, 9.32], [6.87, 7.98, 8.29], [1.56, 9.84, 2.92], [7.72, 7.25, 4.49], [6.11, 5.14, 6.46], [9.4, 6.97, 6.35], [8.21, 5.81, 2.04], [5.66, 4.04, 1.05], [7.73, 9.27, 2.2], [3.36, 5.37, 2.19], [2.35, 2.86, 9.24], [0.49, 9.43, 10.57], [2.63, 9.72, 5.98], [4.7, 2.46, 6.25], [8.5, 10.14, 9.49], [1.65, 3.49, 1.45], [8.27, 4.43, 7.52], [1.44, 7.37, 5.24], [2.35, 4.18, 5.07], [0.07, 2.23, 3.36], [3.7, 7.45, 7.28], [2.42, 9.92, 8.78], [7.76, 1.26, 7.74], [0.96, 5.56, 7.12]], "Ta": [[1.01, 7.92, 3.22], [2.24, 8.82, 10.18], [7.17, 9.77, 8.22], [4.98, 0.31, 0.08], [1.0, 5.38, 5.25], [3.39, 7.98, 5.59], [3.78, 2.59, 8.09]]}}, "density": {"method": "The volume that VASP's r²SCAN+rVV10 gave after the learned potential's quench.", "known_error": "It was 4% from the measured density (root mean square) in 45 oxide glasses and dense films.", "g_per_cm3": 7.5}, "thermal_conductivity": {"method": "Calculated by the harmonic theory of Allen and Feldman, in r²SCAN+rVV10 without spin, by our plane-wave PAW DFT code. That relaxed the cell's atoms again at its volume, to 0.003 eV/Å, and found its force constants by perturbation theory, at 500 eV and Γ. They were interpolated to 4×4×4 wavevectors, with the long-ranged forces of the Born charges. A mode's diffusivity sums its couplings to the others by the heat flux, and we gave that sum's delta function a Gaussian's standard deviation of 1.2 meV, which is four spacings of the lower half of the modes. The modes have Bose–Einstein statistics, and the structure is frozen at every temperature. Anharmonicity, the long free paths of sound waves, any electrons' heat and a film's interfaces are left out.", "known_error": "It usually reads low, and it failed its check on films. For about 55 bulk oxide glasses at room temperature, it gave a median 0.8 of the measured value, and 0.65 to 1.1 for eight in ten. About a quarter of those were measured as diffusivities, which we multiplied by our own heat capacities. For 19 oxide and nitride films the median was 0.8 too, but that range was 0.5 to 1.6, and it predicted the changes between one laboratory's films no better than assuming none. In–Zn and In–Ga–Zn oxides read 0.45 to 0.75, and no oxide of Hf or Zr could be checked. Other temperatures are nearly unchecked, and the cold values can be much lower still, as Si₃N₄'s was at 100 K.", "at_300_k_w_per_m_k": 0.725, "along_x_y_and_z_at_300_k_w_per_m_k": [0.686, 0.765, 0.725], "by_temperature_w_per_m_k": {"100 K": 0.341, "150 K": 0.475, "200 K": 0.581, "250 K": 0.663, "300 K": 0.725, "400 K": 0.806, "500 K": 0.853, "600 K": 0.882}}, "dielectric_response": {"method": "Perturbation theory in r²SCAN+rVV10 by our DFT code, on a shifted 2×2×2 mesh, with the ions' part from the harmonic modes at Γ. One soft mode can dominate that part in a cell.", "known_error": "These weren't themselves checked against measurements. In 356 oxide cells both constants were a median 2% above those of a method in VASP, whose static constant erred by about 25% against measured oxides. That one was 1.6 to 1.8 times too high for five of nine films with much La or Zr, and only 0.4 to 0.6 of the four highest measured constants, those of Nb₂O₅, SrTa₂O₆, LaLuO₃ and a bismuth borate.", "electronic_dielectric_constant": 3.89, "static_dielectric_constant": 16.0, "mean_born_charges_e": {"Al": 3.05, "Hf": 5.01, "O": -2.32, "Ta": 5.45}}, "run_times": ["r²SCAN+rVV10 relaxation, perturbation theory with a field and Allen–Feldman sums in our DFT code (98 atoms): 448 s on 16 vCPUs (AMD EPYC)."]}